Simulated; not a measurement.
{"formula": "Al2(HPO3)3·4H2O", "space_group": "P2_1", "property": "band gap", "method": {"name": "HSE06, without phonons or spin–orbit coupling, but for the values that name the coupling", "program": "dft"}, "notes": ["HSE06's band edges were sought on its k-mesh, at points where the ground state's bands lie at or near their edges, and where its own levels pointed to a narrower gap. So a place that symmetry doesn't fix is usually taken from those bands, and is only rough.", "Coordinates of k are in the reciprocal axes of the conventional cell."], "values": {"band_gap_eV": 7.8, "gap_type": "indirect, but nearly direct", "valence_top_at": "zone-boundary point k = (0.5, 0, −0.5)", "conduction_bottom_at": "near k = (0.05, 0, 0.3)", "least_direct_gap_eV": 7.83, "least_direct_gap_at": "near k = (0.02, 0, 0.3)", "band_gap_with_spin_orbit_eV": 7.8}, "structure": {"cell": {"a": 7.564, "b": 9.917, "c": 8.1, "beta": 111.15}, "sites": [["Al", "2a", 0.0635, 0, 0.0234], ["Al", "2a", 0.4116, 0.7737, 0.6246], ["H", "2a", 0.0459, 0.738, 0.457], ["H", "2a", 0.1058, 0.1594, 0.3674], ["H", "2a", 0.1285, 0.8251, 0.336], ["H", "2a", 0.1614, 0.5932, 0.2923], ["H", "2a", 0.241, 0.4538, 0.244], ["H", "2a", 0.2616, 0.2424, 0.5069], ["H", "2a", 0.2699, 0.9478, 0.7706], ["H", "2a", 0.2697, 0.0297, 0.6026], ["H", "2a", 0.3509, 0.6792, 0.0768], ["H", "2a", 0.3793, 0.3065, 0.9154], ["H", "2a", 0.461, 0.4535, 0.7829], ["P", "2a", 0.2184, 0.7215, 0.9142], ["P", "2a", 0.2526, 0.2747, 0.9994], ["P", "2a", 0.4554, 0.9737, 0.3429], ["O", "2a", 0.0408, 0.6375, 0.8779], ["O", "2a", 0.084, 0.3686, 0.923], ["O", "2a", 0.1368, 0.5188, 0.2088], ["O", "2a", 0.1538, 0.1837, 0.493], ["O", "2a", 0.1592, 0.7539, 0.4258], ["O", "2a", 0.1845, 0.8721, 0.9267], ["O", "2a", 0.2039, 0.1276, 0.9547], ["O", "2a", 0.2409, 0.9744, 0.2504], ["O", "2a", 0.3049, 0.6975, 0.7741], ["O", "2a", 0.3244, 0.9509, 0.6773], ["O", "2a", 0.3531, 0.3025, 0.1973], ["O", "2a", 0.4683, 0.6044, 0.5603], ["O", "2a", 0.4885, 0.353, 0.5311]], "relaxed_in": "r²SCAN", "starting_structure": "a calculated one from the Materials Project"}, "ground_state": {"method": "r²SCAN", "program": "dft", "energy_above_hull_meV_per_atom": 2, "band_gap_eV": 6.65, "magnetic_order": "none"}, "notes_on_the_results": {"notes": ["Spin–orbit coupling doesn't change the gap in r²SCAN on this structure, and so is taken not to change HSE06's."], "on_the_method": {"known_error": "In our tests on 19 crystals other than halides to which it gave over 6 eV, HSE06 missed the measured gap, mostly an edge of absorption, by 0.65 eV on average, and was usually too narrow."}}, "run_times": {"this_property": ["HSE06 single point with band energies (58 atoms, 12 k-points, bands at 8 k-points): 1.8 min on 16 vCPUs (AMD EPYC).", "r²SCAN+SOC single point with band energies (58 atoms, 20 k-points, with a search for the band edges over many further k-points): 3.2 min on 16 vCPUs (AMD EPYC).", "Together these used 80 vCPU-minutes.", "Of these, the runs added for a study of the band edges with spin–orbit coupling (methods run: r²SCAN+SOC) used 51 vCPU-minutes.", "A calculation may also rest on runs that weren't added for it."]}}